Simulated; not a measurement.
{"formula": "Cu3Mg2SbO6", "space_group": "R-3c", "property": "dielectric response", "method": {"name": "r²SCAN perturbation theory, at 0 K", "program": "dft", "known_error": "In our tests against measurements, in r²SCAN, electronic permittivities under 5, in transition metals' compounds, were typically 10% off (4 crystals), and static ones under 20 were 4% off (85, mostly measured at room temperature)."}, "notes": ["In our tests on crystals that have gaps under 1.5 eV and no Pb or Bi, the electronic permittivity was up to 40% off.", "Our six compounds of Cu had electronic permittivities 15 to 38% too high.", "The indices and the reflectance, at normal incidence, hold well below the gap and above the vibrations, and the polarisability is by Clausius and Mossotti's relation. A single permittivity is a mean over directions, and the single index and the reflectance follow from the mean electronic permittivity. The principal indices are listed lowest first, and the birefringence is their spread.", "Tensors have x along a and y in the plane of a and b, and a Born tensor is that of the atom at its site's listed position, with a row for each direction of the field.", "The listed frequencies are harmonic, at Γ and transverse, with each degenerate set given once. Stability away from Γ wasn't calculated.", "The values leave out spin–orbit coupling.", "The remaining notes are on the crystal's structure and ground state.", "r²SCAN puts Cu's and Ag's filled d levels too high, so such a compound's gap is typically 0.8 to 1.5 eV too narrow, and can close."], "caution": "Some of these results are doubtful; see the notes after them.", "structure": {"cell": {"a": 5.351, "c": 34.383}, "sites": [["Cu", "18e", 0.3482, 0, 0.25], ["Mg", "12c", 0, 0, 0.1671], ["Sb", "6b", 0, 0, 0], ["O", "36f", 0.0012, 0.3203, 0.5299]], "relaxed_in": "r²SCAN", "starting_structure": "a calculated one from the Open Quantum Materials Database"}, "values": {"static_permittivity": 7.76, "electronic_permittivity": 4.87, "ionic_permittivity": 2.89, "refractive_index": 2.21, "principal_refractive_indices": [2.07, 2.272, 2.272], "birefringence": 0.202, "reflectance_below_the_gap": 0.142, "electronic_polarisability_Å3_per_formula_unit": 19.1, "static_permittivity_tensor": [[8.4, 0, 0], [0, 8.4, 0], [0, 0, 6.48]], "electronic_permittivity_tensor": [[5.16, 0, 0], [0, 5.16, 0], [0, 0, 4.28]], "born_charges_e": [{"site": "Cu", "mean": 0.87, "tensor": [[0.51, 0, 0], [0, 0.64, 0.14], [0, -0.02, 1.46]]}, {"site": "Mg", "mean": 2.11, "tensor": [[2.24, -0.02, 0], [0.02, 2.24, 0], [0, 0, 1.85]]}, {"site": "Sb", "mean": 4.51, "tensor": [[4.39, -0.12, 0], [0.12, 4.39, 0], [0, 0, 4.74]]}, {"site": "O", "mean": -1.89, "tensor": [[-1.63, 0.19, 0], [0.22, -1.91, -0.11], [0.12, -0.24, -2.14]]}], "infrared_active_frequencies_cm-1": [54, 82, 87, 140, 192, 208, 337, 341, 367, 397, 405, 413, 448, 484, 518, 651, 668, 695], "permittivity_that_each_adds": [0.0, 0.0, 0.0, 0.0, 0.0, 0.05, 0.01, 0.0, 0.12, 0.27, 0.76, 0.0, 0.58, 0.45, 0.04, 0.57, 0.01, 0.03], "other_optical_frequencies_cm-1": [75, 83, 89, 91, 106, 177, 208, 209, 215, 244, 273, 347, 350, 356, 368, 393, 405, 419, 503, 504, 516, 543, 557, 614, 651, 714, 743, 754], "highest_polar_longitudinal_frequency_cm-1": 774}, "ground_state": {"method": "r²SCAN", "program": "dft", "energy_above_hull_meV_per_atom": 0, "magnetic_order": "none"}, "notes_on_the_results": {"notes": ["The least direct gap is only 1.43 eV in r²SCAN, whose gaps are usually too narrow, so the electronic permittivity and the figures that follow from it may be too large. In our tests r²SCAN's ε∞ was 7% above measurement in GaAs, but 29% in Cu₂O, whose band edge has d states.", "Of the 2.89 that the ions add to the mean permittivity, 0.76 comes from the vibration at 405 cm⁻¹ (kinetic energy 52% O and 45% Mg), 0.58 from that at 448 cm⁻¹ (82% O and 14% Sb) and 0.57 from that at 651 cm⁻¹ (81% O and 11% Cu). The lowest vibration that adds 0.1 or more is at 367 cm⁻¹ (45% Mg, 37% Cu and 15% Sb), and adds 0.12. The polar vibrations' mean frequency, weighted by what each adds and taken over inverse squares, is 455 cm⁻¹. That leaves out those under 367 cm⁻¹, which together add only 0.06.", "The lowest optical vibration's kinetic energy is 45% Sb, 33% O and 18% Mg, and the highest one's 88% O and 12% Cu.", "The structure's symmetry forbids piezoelectricity."]}, "run_times": {"this_property": ["r²SCAN DFPT Γ-point phonons, permittivity and Born charges with their ground state (24 atoms, 100 k-points, further k-points of its own for the field's response): 13 min on 4 vCPUs (Intel Xeon Platinum 8488C)."]}}